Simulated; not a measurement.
{"formula": "KAuSe", "space_group": "Cmcm", "property": "point defect", "of": {"defect": "K vacancy"}, "method": {"name": "r²SCAN+rVV10 supercell at one k-point, searched from several starting structures in PBEsol, corrected for its size, and set against HSE06's band edges", "program": "VASP 6.6.1, with our DFT code for the band edges and the permittivity, and pydefect 0.10.1 for the correction"}, "notes": ["Charges from +1 to −1 were calculated, in a supercell of 48 atoms whose images lie 12.3 Å apart. There, at one mean-value k-point, away from Γ, VASP relaxed five defect structures with PBEsol, and then, with r²SCAN+rVV10, the best at each charge that the defect held. A relaxation stops, often at its first step in the second functional, once it is predicted to gain under 4 meV more in the first or 8 meV in the second, and that gain is counted. One that runs out of steps may have up to 50 meV left. The size correction (after Kumagai and Oba) uses a static permittivity of 5.5 to 10.7 by axis.", "The remaining notes are on the crystal's structure and ground state.", "The gap in r²SCAN+rVV10 is typically 20 to 30% too narrow, by our tests.", "With spin–orbit coupling a gap in r²SCAN+rVV10 is usually too narrow, so it needn't be nearer the real one than the gap without."], "caution": "Some of these results are doubtful; see the notes after them.", "structure": {"cell": {"a": 6.413, "b": 8.099, "c": 6.593}, "sites": [["K", "4c", 0, 0.3641, 0.25], ["Au", "4a", 0, 0, 0], ["Se", "4c", 0, 0.7785, 0.25]], "relaxed_in": "r²SCAN+rVV10", "starting_structure": "a measured one from the Crystallography Open Database"}, "values": {"host_band_gap_eV": 2.74, "stable_charges": [0, -1], "further_charges_may_be_stable": true, "transition_levels": [{"charges": "0/-1", "above_valence_band_eV": 0.07, "below_conduction_band_eV": 2.66, "kind": "probably a shallow acceptor"}], "formation_energy_with_fermi_level_at_valence_band_top_eV": {"0": 1.49, "-1": 1.57}, "formation_energy_with_fermi_level_in_mid_gap_eV": 0.2, "growth_for_these_energies": {"favours_the_defect": "most", "chemical_potentials_from_elements_at_0_K_eV": {"K": -2.09}, "in_equilibrium_with": ["elemental Au", "solid KAuSe₂ from the Materials Project"]}, "opposite_growth": {"chemical_potentials_from_elements_at_0_K_eV": {"K": -1.75}, "in_equilibrium_with": ["elemental Au", "solid K₃AuSe₂ from the Materials Project"], "adds_to_formation_energy_eV": 0.34}, "unpaired_electrons": {"0": 1, "-1": 0}}, "ground_state": {"method": "r²SCAN+rVV10", "program": "our DFT code", "energy_above_hull_meV_per_atom": 0, "magnetic_order": "none"}, "notes_on_the_results": {"notes": ["Aligned by the mean electrostatic potential, HSE06's valence-band top lies 0.38 eV below r²SCAN+rVV10's, and its conduction-band bottom 0.18 eV above r²SCAN+rVV10's, whose gap is 2.18 eV with the supercell's settings. These values leave out spin–orbit coupling, which narrows the ground state's gap by 0.12 eV. Unless it is said below, a deep level stays put while those edges move, so its depth changes by that edge's shift.", "At a charge of 0 the hole has a wide orbital made of the band's own states, so that hole's energy is counted from the valence-band top, and moves with it from r²SCAN to HSE06.", "At a charge of −1, its 5 nearest Se (at first 3.28 to 3.49 Å away) move by under 0.05 Å on average, its 6 nearest Au (at first 3.38 to 3.77 Å away) move by under 0.05 Å on average, and its 2 nearest K (at first 3.96 Å away) move about 0.35 Å inwards. At a charge of 0, with one unpaired electron, its 5 nearest Se (at first 3.28 to 3.49 Å away) move by under 0.05 Å on average, its 6 nearest Au (at first 3.38 to 3.77 Å away) move by under 0.05 Å on average, and its 2 nearest K (at first 3.96 Å away) move about 0.35 Å inwards.", "With the Fermi level at the conduction-band bottom, Au on K's site and a distant vacancy of Au together cost 0.7 eV less, so there this vacancy may turn into such a pair.", "With the Fermi level less than 1.17 eV below the conduction-band bottom its energy is below zero, so it would form until it had pushed the Fermi level back.", "The level (0/−1) is probably shallow, since nearly all of its depth is the correction for the cell's size. HSE06 often makes so wide a gap too narrow, by a few tenths of an eV or, in the widest, by over 2 eV, so levels may lie further from one edge or both than is given, and one just inside the true gap may be missed. The edges' error also passes into the formation energies of charged states, and of those with a shallow or localised carrier."], "on_the_method": {"known_error": "This sort of defect wasn't checked systematically, but donors' levels deeper than 0.1 eV were 0.4 eV from measured ones on average, and anion vacancies' 0.6 eV; formation energies were 0.5 eV off for Schottky and Frenkel pairs, nearly all in halides, and a like calculation of neutral oxygen vacancies was 0.8 eV off."}}, "run_times": {"this_property": ["Our DFT code, r²SCAN single point, 2 runs (6 atoms): 7 s (60 k-points) and 9 s (216 k-points) on 4 vCPUs (AMD EPYC).", "Our DFT code, r²SCAN single point with band energies, 3 runs (6 atoms, 60 k-points): from 7 s (bands at 16 k-points) to 11 s (bands at 76 k-points) on 4 vCPUs (AMD EPYC), summing to 26 s.", "Our DFT code, HSE06 single point with band energies (6 atoms, 64 k-points, bands at 3 k-points): 45 s on 16 vCPUs (AMD EPYC).", "Our DFT code, r²SCAN single point with band energies (6 atoms, 180 k-points, bands at 4 k-points): 11 s on 4 vCPUs (AMD EPYC).", "Our DFT code, r²SCAN DFPT Γ-point phonons, permittivity and Born charges with their ground state (6 atoms, 108 k-points, further k-points of its own for the field's response): 31 s on 16 vCPUs (AMD EPYC).", "pydefect, finite-size charge corrections, 7 runs: 2 s each on 4 vCPUs (Intel Xeon), summing to 14 s.", "Its runs, timed or not, include those on the perfect crystal, and any on an element, but not those behind its hull of competing phases."]}}